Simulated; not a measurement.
{"formula": "Au(O2)F", "space_group": "C222_1", "property": "relaxed structure and formation energy", "method": {"name": "r²SCAN+rVV10", "program": "dft", "known_error": "On layered crystals in our tests, it missed measured formation enthalpies by 0.08 eV per atom and volumes by 1.9% on average. Its competing phases and elements may have used any of our builds. Put on one zero, their energies agreed within 0.13 meV per atom in nine of ten, but about one magnetic run in fifty ended in another state."}, "notes": ["A learned potential took the relaxation's first steps, and DFT finished it. No distortion of lower symmetry was looked for, except any that an order of spins or orbitals brings, so the crystal may be unstable against one.", "The values with spin–orbit coupling rest on a further run, with no atom moved. All the others leave it out.", "The hull is built from a list of measured and predicted phases of these elements, in the same method. Most of those were relaxed by a learned potential and then loosely by DFT, which in a few left the potential's cell as it was.", "In our tests the cohesive energies of 22 transition metals missed by 0.4 eV per atom on average, and a compound carries its elements' errors in proportion.", "The formation energy is relative to fcc Au, O₂ molecules and F₂ molecules.", "Our list of phases has no other structure of this formula, so none was compared."], "caution": "Some of these results are doubtful; see the notes after them.", "structure": {"cell": {"a": 6.755, "b": 7.64, "c": 4.171}, "sites": [["Au", "4a", 0.2246, 0, 0], ["O", "8c", 0.0952, 0.3643, 0.7847], ["F", "4b", 0, 0.1277, 0.25]], "relaxed_in": "r²SCAN+rVV10", "before_relaxation": {"source": "a calculated one from the Alexandria database", "space_group": "C222_1", "cell": {"a": 6.923, "b": 8.544, "c": 4.345}, "sites": [["Au", "4a", 0.224, 0, 0], ["O", "8c", 0.0933, 0.3783, 0.7826], ["F", "4b", 0, 0.1149, 0.25]]}}, "values": {"formation_energy_eV_per_atom": -0.363, "energy_above_hull_meV_per_atom": 145, "cohesive_energy_eV_per_atom": 2.96, "band_gap_eV": 1.01, "gap_is_direct": false, "least_direct_gap_eV": 1.44, "density_g_per_cm3": 7.65, "volume_Å3_per_atom": 13.45, "magnetic_order": "none", "formation_energy_with_spin_orbit_eV_per_atom": -0.367, "band_gap_with_spin_orbit_eV": 0.94, "least_direct_gap_with_spin_orbit_eV": 1.35, "dimensions_of_bonding": 2, "is_polar": false, "nearest_neighbours_Å": {"O–O": 1.32, "Au–O": 1.99, "Au–F": 2.08}, "neighbours": {"Au": "2 O at 1.99 Å and 2 F at 2.08 Å [AuO₂F₂ square, angles 84 to 105°]", "O": "1 O at 1.32 Å and 1 Au at 1.99 Å (O–O–Au 118°)", "F": "2 Au at 2.08 Å (124° apart)"}, "shortest_distances_of_other_pairs_Å": {"Au–Au": 3.68}, "lowest_mixture_of_other_formulas": [{"formula": "AuOF", "space_group": "P-1", "share_of_atoms": 0.75, "formation_energy_eV_per_atom": -0.654, "structure_is_from": "our own calculations"}, {"formula": "O2", "space_group": "C2/m", "share_of_atoms": 0.25, "formation_energy_eV_per_atom": -0.068, "structure_is_from": "the Materials Project"}], "energy_above_that_mixture_meV_per_atom": 145}, "notes_on_the_results": {"notes": ["Through its 2 O and 2 F, Au shares corners with 2 Au (Au–F–Au 124°).", "The strongest bonds, judged by their lengths, form layers, and the shortest contact between those is O–F at 2.73 Å.", "No moments survive from a start with parallel spins.", "The band gap is indirect, from the zone-boundary point k = (0, 1, 0) to a point near k = (0.2, 0, 0). The least direct gap lies at a point near k = (0.29, 0, 0). Here k is in the reciprocal axes of the conventional cell.", "In our tests on compounds of Rh, Ir, Pd, Pt or Au with oxygen or a halogen, so narrow a gap in r²SCAN+rVV10 was typically 45 to 65% narrower than HSE06's, which may itself be too wide."]}, "run_times": {"relaxation_and_ground_state": ["The learned potential PET-MAD, first guess at the structure, which DFT may not use (8 atoms): 12 s on 4 vCPUs (Intel Xeon).", "r²SCAN+rVV10 single point, 2 runs (8 atoms): 6 s (54 k-points) and 10 s (90 k-points, spin-polarised) on 4 vCPUs (AMD EPYC).", "r²SCAN+rVV10 relaxation, 2 runs (8 atoms, 90 k-points): 8 s (2 steps) and 20 s (11 steps) on 4 vCPUs (AMD EPYC).", "r²SCAN+rVV10 relaxation (8 atoms, 360 k-points, 2 steps): 7 s on 16 vCPUs (AMD EPYC).", "r²SCAN+rVV10 single point with band energies, 3 runs (8 atoms, 90 k-points): from 6 s (bands at 7 k-points) to 14 s (bands at 119 k-points) on 4 vCPUs (AMD EPYC), summing to 31 s.", "r²SCAN+rVV10+SOC single point with band energies (8 atoms, 54 k-points, bands at 14 k-points): 13 s on 4 vCPUs (AMD EPYC).", "Together these used 8.5 vCPU-minutes."]}}